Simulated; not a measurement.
{"formula": "KZnNpO5", "space_group": "C2/c", "property": "Bader charges", "method": {"name": "r²SCAN, with Bader's analysis of the density", "program": "our DFT code", "known_error": "In our tests on over 100 crystals, our DFT code's and VASP's mean charges of an element differed by 0.01 e in the median, and by about 0.3 e at most, in perchlorates, where our DFT code's match a calculation with all the electrons."}, "notes": ["A Bader charge is not an oxidation state: in a salt it's usually smaller, and in an alloy it also counts how the atoms share the space.", "Our own script averages the atoms' charges, and gives any maximum of the density on a bond between two like atoms of a non-metal or metalloid to those atoms.", "The values leave out spin–orbit coupling.", "The remaining notes are on the crystal's structure and ground state.", "Where empty 5f levels set the gap, that in r²SCAN can be far narrower than a hybrid functional's, and we haven't tested it against measurement.", "With spin–orbit coupling a gap in r²SCAN is usually too narrow, so it needn't be nearer the real one than the gap without."], "structure": {"cell": {"a": 7.331, "b": 9.587, "c": 8.046, "beta": 116.42}, "sites": [["K", "4e", 0, 0.3315, 0.25], ["Zn", "4e", 0, 0.6929, 0.25], ["Np", "4a", 0, 0, 0], ["O", "4e", 0, 0.0614, 0.25], ["O", "8f", 0.0861, 0.1902, 0.5995], ["O", "8f", 0.2165, 0.4368, 0.9017]], "relaxed_in": "r²SCAN", "starting_structure": "a calculated one from the Alexandria database"}, "values": {"mean_charges_e": {"K": 0.87, "Zn": 1.39, "Np": 2.96, "O": -1.04}, "mean_basin_volumes_Å3": {"K": 19.3, "Zn": 11.6, "Np": 13.3, "O": 16.3}}, "ground_state": {"method": "r²SCAN", "program": "our DFT code", "energy_above_hull_meV_per_atom": 101, "magnetic_order": "none"}, "run_times": {"this_property": ["Our DFT code, r²SCAN single point with Bader charges (16 atoms, 180 k-points): 12 s on 16 vCPUs (Intel Xeon)."]}}